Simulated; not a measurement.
{"formula": "InS", "space_group": "Pnnm", "property": "point defect", "of": {"defect": "interstitial H"}, "method": {"name": "HSE06 supercell at one k-point, with the atoms held where r²SCAN left them after a search in PBEsol, and corrected for its size", "program": "VASP 6.6.1, with our DFT code for the band gap and the permittivities, and pydefect 0.10.1 for the correction", "known_error": "Hydrogen's levels were 0.09 eV from measured ones on average in eight semiconductors."}, "notes": ["Charges from +1 to −1 were calculated, in a supercell of 48 atoms whose images lie 10.2 Å apart. There, at one mean-value k-point, away from Γ, VASP relaxed 13 defect structures with PBEsol, and then, with r²SCAN, the best at each charge that the defect held. A relaxation stops, often at its first step in the second functional, once it is predicted to gain under 4 meV more in the first or 8 meV in the second, and that gain is counted. One that runs out of steps may have up to 50 meV left. The size correction (after Kumagai and Oba) uses a static permittivity of 12.7 to 15.5 by axis.", "Only the nearest neighbours are listed, so longer bonds may be left out.", "The remaining notes are on the crystal's structure and ground state.", "The gap in r²SCAN is typically 20 to 30% too narrow, by our tests."], "caution": "Some of these results are doubtful; see the notes after them.", "structure": {"cell": {"a": 4.703, "b": 10.658, "c": 3.964}, "sites": [["In", "4g", 0.124, 0.1194, 0], ["S", "4g", 0.0417, 0.6552, 0]], "relaxed_in": "r²SCAN", "starting_structure": "a measured one from the Crystallography Open Database"}, "values": {"host_band_gap_eV": 2.2, "stable_charges": [1, -1], "transition_levels": [{"charges": "+1/-1", "above_valence_band_eV": 1.8, "below_conduction_band_eV": 0.4}]}, "ground_state": {"method": "r²SCAN", "program": "our DFT code", "energy_above_hull_meV_per_atom": 0, "magnetic_order": "none"}, "notes_on_the_results": {"notes": ["VASP then ran HSE06 on two of the defect's structures and on the perfect cell, with the atoms held. Those are the states that were stable in r²SCAN or might become so, and the hybrid hasn't tested any other charge. The valence-band top is the perfect cell's highest level, moved by r²SCAN's step from its k-point to the true top, and the gap of 2.2 eV is HSE06's by our DFT code.", "As the Fermi level rises through the gap, the defect's charge goes from +1 to −1. (+1/−1) lies 1.80 eV above the valence-band top and 0.40 eV below the conduction-band bottom. It takes more than one electron at once (negative U), and there the charge 0 lies 0.37 eV higher by a hydrogen-like estimate.", "Counting from the valence-band top, the study from r²SCAN's energies, in the same gap, has (+1/−1) at 1.71 eV.", "At a charge of +1, it has 1 S at 1.34 Å. At a charge of −1, it has 2 In at 1.93 Å.", "Another form of this crystal is 5 meV per atom lower, so this one may be unstable to a distortion that this supercell can't hold.", "The remaining notes are on the crystal's structure and ground state.", "Its volume ends 7% larger than in the measured structure from which it began, which is beyond the usual error."]}, "run_times": {"this_property": ["Our DFT code, r²SCAN single point (8 atoms, 48 k-points): 4 s on 4 vCPUs (AMD EPYC).", "Our DFT code, HSE06 single point with band energies (8 atoms, 64 k-points, bands at 6 k-points): 62 s on 16 vCPUs (AMD EPYC).", "Our DFT code, r²SCAN single point with band energies (8 atoms, 96 k-points, bands at 4 k-points): 6 s on 4 vCPUs (AMD EPYC).", "Our DFT code, r²SCAN DFPT Γ-point phonons, permittivity and Born charges with their ground state (8 atoms, 80 k-points, further k-points of its own for the field's response): 22 s on 16 vCPUs (AMD EPYC).", "pydefect, finite-size charge corrections, 15 runs: 2 to 3 s each on 4 vCPUs, summing to 38 s.", "Its runs, timed or not, include those on the perfect crystal, and the semilocal search for the defect's structures."]}}